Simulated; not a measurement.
{"formula": "MgWB4", "space_group": "Immm", "property": "orbital make-up of the electronic states", "method": {"name": "r²SCAN, with Löwdin's projections of the states", "program": "our DFT code", "known_error": "In our tests on 61 crystals, our DFT code and VASP agreed within 0.05 eV on a centre and 1 point on a share nine times in ten, but another choice of orbitals often changes a share by 10 to 60% of itself, and typically moves a centre by 0.1 eV, or by 0.3 for an early metal's d and 0.7 for a metal's p."}, "notes": ["Our DFT code projects the states on free atoms' orbitals, made orthogonal by Löwdin's method, and our own script averages over energy, so counts and shares are approximate.", "A shell's centre is the mean energy of the middle 80% of its filled states, over all its element's atoms, and its marks are the means around their 10% and 90% points. Its count includes its share of the bonds, so a formally empty shell has one too.", "Energies are from the Fermi level, and states are counted down to −17 eV. A shell may have gaps between its marks, so its centre is a mean and needn't be a level. Weight in a distant band can pull a mark far out, and the centre too.", "Densities of states are of both spins, and are converged to about 5%, except beside narrow peaks and in dips. Those at the Fermi level are averaged over about 0.1 eV, so beside a steep edge they take in its tail.", "The rest of the states lies in shells that aren't named, such as most elements' outer s, or in no orbital, as between the atoms. Most metals' empty p shells aren't projected on, so their neighbours' counts and shares take in part of that weight.", "These states are calculated without spin–orbit coupling, which would split W 5d."], "structure": {"cell": {"a": 3.021, "b": 5.265, "c": 6.624}, "sites": [["Mg", "2a", 0, 0, 0], ["W", "2c", 0.5, 0.5, 0], ["B", "8l", 0, 0.3378, 0.253]], "relaxed_in": "r²SCAN", "starting_structure": "a calculated one from the Open Quantum Materials Database"}, "values": {"filled_shells": {"W 5d": {"electrons_per_atom": 4.9, "centre_eV": -4.1, "lower_mark_eV": -9.2, "upper_mark_eV": -0.8}, "B 2p": {"electrons_per_atom": 2.7, "centre_eV": -5.59, "lower_mark_eV": -10.6, "upper_mark_eV": -2.1}}, "states_at_the_fermi_level_per_eV_per_atom": 0.19, "mean_states_per_eV_per_atom_in_ranges_from_the_fermi_level": {"−1.5 to 0 eV": 0.17, "−0.3 to 0 eV": 0.16, "0 to 0.3 eV": 0.23, "0 to 1.5 eV": 0.22}, "shares_at_the_fermi_level_percent": {"W 5d": 64, "B 2p": 31, "the rest": 5}, "states_at_the_fermi_level_per_eV_per_atom_of_its_element": {"W 5d": 0.73, "B 2p": 0.087}}, "ground_state": {"method": "r²SCAN", "program": "our DFT code", "energy_above_hull_meV_per_atom": 14, "magnetic_order": "none"}, "notes_on_the_results": {"notes": ["Within 1.5 eV of the Fermi level the density of states, per eV and atom and averaged over about 0.1 eV, is highest (0.25) at +0.45 eV. Within 1.5 eV of the Fermi level it is lowest (0.15) at the upper end of that range."]}, "run_times": {"this_property": ["Our DFT code, r²SCAN single point with density of states (6 atoms, 13×13×13 k-mesh, 25×25×25 k-mesh for the density of states): 16 s on 16 vCPUs (AMD EPYC)."]}}